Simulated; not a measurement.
{"formula": "TaNi4Pd", "space_group": "F-43m", "property": "Bader charges", "method": {"name": "r²SCAN, with Bader's analysis of the density", "program": "our DFT code", "known_error": "In our tests on over 100 crystals, our DFT code's and VASP's mean charges of an element differed by 0.01 e in the median, and by about 0.3 e at most, in perchlorates, where our DFT code's match a calculation with all the electrons."}, "notes": ["A Bader charge is not an oxidation state: in a salt it's usually smaller, and in an alloy it also counts how the atoms share the space.", "Our own script averages the atoms' charges, and gives any maximum of the density on a bond between two like atoms of a non-metal or metalloid to those atoms.", "Electrons between the atoms, as in an electride, count as an atom's unless the density has a maximum there.", "The values leave out spin–orbit coupling."], "caution": "The crystal's structure or ground state is in some doubt; see the notes after the results.", "structure": {"cell": {"a": 6.616}, "sites": [["Ta", "4a", 0, 0, 0], ["Ni", "16e", 0.6247, 0.6247, 0.6247], ["Pd", "4c", 0.25, 0.25, 0.25]], "relaxed_in": "r²SCAN", "starting_structure": "a calculated one from the Alexandria database"}, "values": {"mean_charges_e": {"Ta": 1.54, "Ni": -0.26, "Pd": -0.51}, "mean_basin_volumes_Å3": {"Ta": 13.0, "Ni": 10.9, "Pd": 15.7}}, "ground_state": {"method": "r²SCAN", "program": "our DFT code", "energy_above_hull_meV_per_atom": 0, "magnetic_order": "ferromagnetic", "kind_of_order_is_decided_in_this_method": false}, "notes_on_the_results": {"notes": ["The remaining notes are on the crystal's structure and ground state.", "The magnetic order is undecided, since the lowest states are too close to rank with confidence. DFT often gives a metal weak moments that the real one lacks, so this one's may not be real."]}, "run_times": {"this_property": ["Our DFT code, r²SCAN single point with Bader charges (6 atoms, 11×11×11 k-mesh, spin-polarised): 59 s on 4 vCPUs (AMD EPYC)."]}}